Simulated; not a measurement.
{"formula": "Cu3Au", "space_group": "Pm-3m", "property": "surface energy and work function", "of": {"face": "(1 0 0)", "terminations": ["2 Cu, with CuAu at 1.87 Å beneath it as cut", "CuAu, with 2 Cu at 1.87 Å beneath it as cut"]}, "method": {"name": "r²SCAN on a slab", "program": "dft", "known_error": "In our r²SCAN tests, work functions were 0.2 eV too low on average and up to 0.7 (37 faces of 16 crystals), and five elements' mean surface energies within 21% of measurement; compounds' are untested."}, "notes": ["The surface stress is rough: in our test on one face of a metal, it went from 0.8 to 1.9 N/m with the mesh and the thickness.", "The cut breaks 28.7 Cu–Au (2.64 Å) and 28.7 Cu–Cu (2.64 Å) bonds per nm², for the two new faces together.", "The slab's two sides differ, so its energy and stress are their means, and any pair of numbers is in the order of the terminations.", "The slab is bare and stoichiometric. A learned potential (PET-OMat) chose its cut and starting positions, from which r²SCAN relaxed it, with its middle held. A reconstruction may have been missed, and no other thickness was tried.", "The values leave out spin–orbit coupling."], "values": {"mean_surface_energy_J_per_m2": 1.54, "work_function_eV": [4.49, 4.83], "mean_tensile_surface_stress_averaged_over_directions_N_per_m": 1.6, "outer_atoms_move_out_from_slab_middle_A": [{"Cu": -0.07}, {"Cu": -0.12, "Au": 0.0}]}, "structure": {"cell": {"a": 3.734}, "sites": [["Cu", "3c", 0, 0.5, 0.5], ["Au", "1a", 0, 0, 0]], "relaxed_in": "r²SCAN", "starting_structure": "a measured one from the Crystallography Open Database", "slab": {"atoms": 16, "thickness_A": 14.9, "surface_cell": {"a": 3.73, "b": 3.73, "gamma": 90.0}}}, "ground_state": {"method": "r²SCAN", "program": "dft", "energy_above_hull_meV_per_atom": 0, "magnetic_order": "none"}, "run_times": {"this_property": ["The learned potential PET-OMat, screening and relaxations of candidate slabs, 3 runs (at most 112 atoms): from 31 s (1 face) to 65 s (8 faces) on 16 vCPUs, summing to 2.2 min.", "r²SCAN relaxation in a fixed cell, 4 runs (cell with vacuum): from 44 s (28 atoms, 49 k-points, 4 steps) to 4.3 min (48 atoms, 35 k-points, 4 steps) on 16 vCPUs (AMD EPYC), summing to 8.3 min.", "r²SCAN single point, 3 runs (cell with vacuum): from 25 s (28 atoms, 121 k-points) to 3.2 min (48 atoms, 88 k-points) on 16 vCPUs (AMD EPYC), summing to 4.9 min.", "r²SCAN single point, 5 runs: from 31 s (4 atoms, 4,050 k-points) to 4.3 min (8 atoms, 2,200 k-points) on 4 vCPUs (Intel Xeon), summing to 9.8 min.", "Together these used 4.8 vCPU-hours.", "These runs were for 4 cuts of its faces together."]}}